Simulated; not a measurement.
{"formula": "CeRh2Si", "space_group": "Cmcm", "property": "Bader charges", "method": {"name": "r²SCAN, with Bader's analysis of the density", "program": "our DFT code", "known_error": "In our tests on over 100 crystals, our DFT code's and VASP's mean charges of an element differed by 0.01 e in the median, and by about 0.3 e at most, in perchlorates, where our DFT code's match a calculation with all the electrons."}, "notes": ["Sites are numbered by element in the order of the structure's list, and are given only where an element's atoms differ by 0.05 e or more.", "A Bader charge is not an oxidation state: in a salt it's usually smaller, and in an alloy it also counts how the atoms share the space.", "Our own script averages the atoms' charges, and gives any maximum of the density on a bond between two like atoms of a non-metal or metalloid to those atoms.", "Electrons between the atoms, as in an electride, count as an atom's unless the density has a maximum there.", "The remaining notes are on the crystal's structure and ground state.", "r²SCAN leaves the 4f electron of trivalent Ce at the Fermi level, which can make an insulator a metal. A partly filled 4f shell has several states in r²SCAN, and a calculation can end in one that is up to 0.1 eV per atom above the lowest.", "r²SCAN can give a metal moments that are too large, or that the real one lacks, and can choose the wrong order."], "structure": {"cell": {"a": 4.009, "b": 18.05, "c": 4.033}, "sites": [["Ce", "4c", 0, 0.0983, 0.25], ["Rh", "4c", 0, 0.4509, 0.25], ["Rh", "4c", 0, 0.7502, 0.25], ["Si", "4c", 0, 0.3202, 0.25]], "relaxed_in": "r²SCAN", "starting_structure": "a measured one from the Crystallography Open Database"}, "values": {"mean_charges_e": {"Ce": 1.56, "Rh": -1.12, "Si": 0.67}, "charges_of_unlike_sites_e": {"Rh1": -1.19, "Rh2": -1.04}, "mean_basin_volumes_Å3": {"Ce": 19.6, "Rh": 20.7, "Si": 12.0}}, "ground_state": {"method": "r²SCAN", "program": "our DFT code", "energy_above_hull_meV_per_atom": 0, "magnetic_order": "ferromagnetic"}, "run_times": {"this_property": ["Our DFT code, r²SCAN single point with Bader charges (8 atoms, 576 k-points, spin-polarised): 75 s on 16 vCPUs (AMD EPYC)."]}}